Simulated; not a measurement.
{"formula": "HfMnPt6", "space_group": "P4/mmm", "property": "optical response and colour of a metal", "method": {"name": "r²SCAN", "program": "dft", "known_error": "In our tests on 21 metals, its reflectance near 633 nm missed the measured one by 4 percentage points in the median, but by 19 to 28 in copper, TiN and AuAl₂, and in an earlier test by 38 in VN."}, "notes": ["The spectrum is that of independent particles, without local fields or spin–orbit coupling. The free electrons' damping isn't calculated, but taken as 0.1 eV. The transitions between bands are smeared by 0.1 eV, and their lifetimes, which would smooth peaks and dips, are left out.", "A reflectance is a flat surface's at normal incidence, and the colour is that of its mirror reflection in daylight. They and ε are means over polarisations. The film is free-standing and has that mean ε, and the sunlight is AM1.5G. The sphere is far smaller than the wavelength, and a value for a range is a mean over photon energy.", "These are the figures of the magnetic order that is given, and can change much with that order. The plasma energy and colour can be far off if the moments are false.", "The lowest plasmon is taken as the first energy at which ε₁ rises through zero with an ε₂ under 2, or under 5 if that zero is sharp.", "The remaining notes are on the crystal's structure and ground state.", "r²SCAN can give a metal moments that are too large, or that the real one lacks, and can choose the wrong order."], "values": {"unscreened_plasma_energy_of_free_electrons_eV": 4.68, "least_unscreened_plasma_energy_over_polarisations_eV": 4.23, "polarisation_of_plasmon_and_onset": "across c", "lowest_plasmon_eV": null, "interband_onset_eV": null, "reflectance_percent": {"450 nm": 59, "550 nm": 60, "633 nm": 57, "650 nm": 57}, "permittivity_at_633_nm": {"ε1": 11, "ε2": 31}, "interband_ε2": {"0.5 eV": 28, "0.75 eV": 31, "1 eV": 27, "1.25 eV": 27, "1.5 eV": 24, "2 eV": 31, "3 eV": 25, "5 eV": 8.7}, "colour_CIELAB": {"L*": 81, "a*": -1, "b*": -1, "C*": 1}, "sunlight_absorbed_by_an_opaque_piece_percent": 42, "daylight_through_a_10_nm_film_percent": 13, "width_of_hyperbolic_range_eV": 0.0, "absorption_of_a_small_sphere_in_water_um2_per_um3": {"400 to 700 nm": 8.6, "700 to 1350 nm": 4.3}, "mean_interband_ε2_from_800_to_2500_nm": 27}, "structure": {"cell": {"a": 3.968, "c": 7.897}, "sites": [["Hf", "1a", 0, 0, 0], ["Mn", "1b", 0, 0, 0.5], ["Pt", "1c", 0.5, 0.5, 0], ["Pt", "1d", 0.5, 0.5, 0.5], ["Pt", "4i", 0, 0.5, 0.2526]], "relaxed_in": "r²SCAN", "starting_structure": "a calculated one from the Alexandria database"}, "ground_state": {"method": "r²SCAN", "program": "dft", "energy_above_hull_meV_per_atom": 0, "magnetic_order": "ferromagnetic"}, "notes_on_the_results": {"notes": ["The free electrons' plasma energy is 4.68 eV (4.9 across c and 4.2 along c). The plasmon is given for light polarised across c, where the crystal conducts best. That polarisation's ε₁ first rises through zero at 1.01 eV, but with an ε₂ of 27 that is too damped to count as a plasmon. That polarisation has no plasmon up to 24 eV.", "Up to 8 eV, the mean ε₂ of the transitions between bands has a local peak of 34 at 2.2 eV. For light polarised across c, the ε₂ of the transitions between bands is already over 1 at 0.3 eV, the lowest energy that is looked at, so no onset is given.", "The absorption of a small sphere of it in water has no strong, clear peak between 0.5 and 5 eV, but rises to 60 μm² per μm³ by 5 eV. The sphere's plasmon needs ε₁ near −3.5 and a small ε₂.", "From 0.70 eV to 1.00 eV, ε₁ is negative for one polarisation and positive for another, and that is the widest of several such stretches. But to count as hyperbolic it has to be larger in size than ε₂ in both, and no such range is 0.05 eV wide. Within that stretch it comes nearest at 0.88 eV, where ε is −5.2 + 31i across c and 6.2 + 36i along c."]}, "run_times": {"this_property": ["r²SCAN single point with independent-particle optics (8 atoms, 784 k-points, 196-point k-mesh for the optics, 157 bands, k·p interpolation between the k-points, spin-polarised): 2.3 min on 4 vCPUs (AMD EPYC)."]}}